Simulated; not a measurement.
{"formula": "Ti6FeSn2", "space_group": "P-62m", "property": "relaxed structure and formation energy", "method": {"name": "r²SCAN", "program": "dft", "known_error": "On magnetic metals in our tests, it missed measured formation enthalpies by 0.08 eV per atom and volumes by 2% on average. Its competing phases and elements may have used any of our builds. Put on one zero, their energies agreed within 0.13 meV per atom in nine of ten, but about one magnetic run in fifty ended in another state."}, "notes": ["A learned potential took the relaxation's first steps, and DFT finished it. No distortion of lower symmetry was looked for, except any that an order of spins or orbitals brings, so the crystal may be unstable against one.", "The values with spin–orbit coupling rest on a further run, with no atom moved and the spins started along c. All the others leave it out.", "The hull is built from a list of measured and predicted phases of these elements, in the same method. Most of those were relaxed by a learned potential and then loosely by DFT, which in a few left the potential's cell as it was.", "In our tests the cohesive energies of 22 transition metals missed by 0.4 eV per atom on average, and a compound carries its elements' errors in proportion.", "The states at the Fermi level are averaged over about 0.1 eV.", "A label such as Ti1 counts that element's sites, in the structure's order.", "Our list of phases has no other structure of this formula, so none was compared.", "r²SCAN puts the magnetic metals Cr, Fe and Co too low in energy beside many of their compounds, so one that has been made can seem unstable, most of all where that element is among its competing phases. In our tests, the formation energies of CoSb, Co₂P, Zr₂Co, HfCo₂, FeGe, FeSi and Cr₃Si lay about 0.1 to 0.2 eV per atom above measured ones, but those of Pt's alloys with Cr or Fe (CrPt₃, FePt, FePt₃ and Fe₃Pt) lay about as far below. r²SCAN puts grey tin, the reference for Sn, about 0.1 eV per atom too far below white tin, the metal (against the real difference in Mehl et al., arXiv:2010.07168). So a metal's formation energy can be about 0.1 eV too high for each Sn atom, as our fit to measured intermetallics also finds, with a wide scatter. That changes its energy above the hull only where elemental Sn is a competing phase.", "r²SCAN can give a metal moments that are too large, or that the real one lacks, and can choose the wrong order."], "caution": "Some of these results are doubtful; see the notes after them.", "values": {"formation_energy_eV_per_atom": -0.279, "energy_above_hull_meV_per_atom": 52, "cohesive_energy_eV_per_atom": 4.64, "band_gap_eV": 0.0, "states_at_fermi_level_per_eV_per_atom": 0.6, "unenhanced_sommerfeld_coefficient_mJ_per_K2_per_mol_of_atoms": 1.42, "density_g_per_cm3": 6.11, "volume_Å3_per_atom": 17.54, "magnetic_order": "ferrimagnetic", "kind_of_order_is_decided_in_this_method": true, "net_moment_μB_per_formula_unit": 0.27, "formation_energy_with_spin_orbit_eV_per_atom": -0.28, "band_gap_with_spin_orbit_eV": 0.0, "states_at_fermi_level_with_spin_orbit_per_eV_per_atom": 0.6, "dimensions_of_bonding": 3, "is_polar": false, "nearest_neighbours_Å": {"Ti–Fe": 2.42, "Ti–Sn": 2.86}, "neighbours": {"Ti1": "1 Fe at 2.85 Å, 4 Sn at 2.86 Å and 8 Ti (4 at 2.97, 2 at 3.19 and 2 at 3.30 Å)", "Ti2": "2 Fe at 2.42 Å (82° apart), 2 Sn at 2.93 Å and 10 Ti at 2.97 to 3.30 Å", "Fe": "9 Ti (6 at 2.42 and 3 at 2.85 Å)", "Sn": "9 Ti (6 at 2.86 and 3 at 2.93 Å) and 2 Sn at 3.19 Å"}, "shortest_distances_of_other_pairs_Å": {"Fe–Fe": 3.19}, "lowest_mixture_of_other_formulas": [{"formula": "Ti3Sn", "space_group": "Pm-3n", "share_of_atoms": 0.444, "formation_energy_eV_per_atom": -0.344, "structure_is_by_analogy": true}, {"formula": "Ti2Sn", "space_group": "P6_3/mmc", "share_of_atoms": 0.333, "formation_energy_eV_per_atom": -0.382, "structure_is_from": "the Materials Project"}, {"formula": "TiFe", "space_group": "Pm-3m", "share_of_atoms": 0.222, "formation_energy_eV_per_atom": -0.228, "structure_is_from": "the Materials Project"}], "energy_above_that_mixture_meV_per_atom": 52}, "structure": {"cell": {"a": 7.562, "c": 3.187}, "sites": [["Ti", "3f", 0.3775, 0, 0], ["Ti", "3g", 0.7589, 0, 0.5], ["Fe", "1a", 0, 0, 0], ["Sn", "2d", "1/3", "2/3", 0.5]], "relaxed_in": "r²SCAN", "before_relaxation": {"source": "a calculated one from the Open Quantum Materials Database", "space_group": "P-62m", "cell": {"a": 7.55, "c": 3.183}, "sites": [["Ti", "3f", 0.3738, 0, 0], ["Ti", "3g", 0.7608, 0, 0.5], ["Fe", "1a", 0, 0, 0], ["Sn", "2d", "1/3", "2/3", 0.5]]}}, "notes_on_the_results": {"notes": ["The formation energy is relative to ω-Ti (lower in r²SCAN than its usual form), ferromagnetic bcc Fe and grey Sn.", "The relaxed crystal is itself among the listed phases, one built by analogy with a form of Zr₆FeSn₂.", "In its magnetic order, a distortion shifts atoms by up to 0.03 Å, which is averaged out in the structure that is given."]}, "run_times": {"relaxation_and_ground_state": ["The learned potential PET-OMat, first guess at the structure, which DFT may not use (9 atoms): 14 s on 4 vCPUs (AMD EPYC).", "r²SCAN single point, 9 runs (9 atoms): from 12 s (324 k-points, light settings) to 73 s (784 k-points, spin-polarised) on 4 vCPUs (AMD EPYC), summing to 6.3 min.", "r²SCAN single point, 9 runs (spin-polarised): from 28 s (18 atoms, 150 k-points, light settings) to 6.1 min (36 atoms, 144 k-points, light settings) on 16 vCPUs (AMD EPYC), summing to 17 min.", "r²SCAN relaxation, 5 runs (spin-polarised): from 18 s (9 atoms, 300 k-points, 5 steps) to 3.3 min (36 atoms, 72 k-points, 5 steps) on 16 vCPUs (AMD EPYC), summing to 5.1 min.", "r²SCAN single point, 2 runs (18 atoms, spin-polarised, light settings): 2.5 min (162 k-points) and 8.0 min (216 k-points) on 16 vCPUs (AMD EPYC).", "r²SCAN single point (36 atoms, 144 k-points, spin-polarised, light settings): 17 min on 32 vCPUs (Intel Xeon).", "r²SCAN single point, 2 runs (9 atoms, spin-polarised, light settings): 63 s (300 k-points) and 93 s (432 k-points) on 4 vCPUs (AMD EPYC).", "r²SCAN single point, with its SCF unconverged (36 atoms, 144 k-points, spin-polarised, light settings): 31 min on 16 vCPUs (AMD EPYC).", "r²SCAN single point with band energies (36 atoms, 189 k-points, bands at 83 k-points, spin-polarised): 4.7 min on 16 vCPUs (AMD EPYC).", "r²SCAN single point with density of states (36 atoms, 36 k-points, 288-point k-mesh for the density of states, spin-polarised): 99 s on 16 vCPUs (AMD EPYC).", "r²SCAN+SOC single point with density of states (36 atoms, 36 k-points, 288-point k-mesh for the density of states): 6.8 min on 16 vCPUs (AMD EPYC).", "Together these used 30 vCPU-hours."]}}